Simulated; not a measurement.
{"material": "Pm-3m LaPd₃(100) on Fm-3m TaN(100)", "family": "joints between two conductors", "design": {"substrate": "TaN Fm-3m", "film": "LaPd3", "fit": 1}, "method": "One abrupt interface between two stoichiometric slabs in vacuum, at 0 K, with the film strained to the substrate. Indices are on the axes of each space group's standard setting. Each crystal was relaxed beforehand in r²SCAN+rVV10 in VASP. The learned potential PET-MAD ranked its faces and endings, and with D3 chose the arrangement, and but for magnetic metals and some other magnets set the film's thinning and inner displacements and each slab's far face, which DFT holds as they are. r²SCAN+rVV10 in our DFT code (PAW, 480 eV, dipole correction) relaxed up to 6 Å on each side of the interface, and the same atoms of each slab alone, for up to three pairs of endings. The values are those of the pair with the highest work of separation less the cost of its two cuts, which is the potential's less what the bare slabs gain in DFT.", "check_against_measurements": {"summary": "The works were compared with published values for 30 pairs. The 6 pairs of solid elements, whose values rest on estimated surface energies, were 0.27 J/m² off (root mean square), but the 24 of a metal on a carbide, nitride or boride, mostly measured as liquid drops and then raised by 28% (the median by which the solid metals' calculated surface energies exceed their liquids' measured surface tensions), were 1.3 J/m² too high on average, and their differences hardly beat predicting none (1.15 against 1.26 J/m²). The work functions of 41 faces, nearly all of elements, were 0.31 eV off, and 0.11 eV too low on average. Works between other compounds, and the distance, are unchecked. About a fifth of the library was added after this comparison: most of its magnets, ordered alloys and semimetals, every crystal of over 24 atoms, and those with Pr, Nd or a noble gas.", "properties": {"work of separation": {"bar": "missed, with an error in a change of 1.18 J/m², against a bar of 0.45 and 1.44 for predicting no change", "least_change_taken_as_resolved": "1.45 J/m²"}, "contact potential": {"bar": "missed, with an error in a change of 0.41 eV, against a bar of 0.30 and 0.82 for predicting no change", "least_change_taken_as_resolved": "0.45 eV"}}}, "warnings": ["Nothing tests how far the two crystals would react in time, or whether this interface could be grown. Other faces, endings or oxygen contents can give very different values."], "substrate": {"formula": "TaN", "space_group": "Fm-3m", "lattice_lengths_A": [4.389, 4.389, 4.389], "face": "(100)", "cells_in_the_ending": 1, "outer_planes_before_relaxing": "TaN, TaN at 2.2 Å", "on_the_relaxed_bare_face": "each element's outermost atom lies at a depth of 0.0 Å for N and 0.4 Å for Ta", "bare_work_function_eV": 3.14}, "film": {"formula": "LaPd3", "space_group": "Pm-3m", "lattice_lengths_A": [4.184, 4.184, 4.184], "face": "(100)", "cells_in_the_ending": 1, "outer_planes_before_relaxing": "Pd₂, LaPd at 2.1 Å", "on_the_relaxed_bare_face": "each element's outermost atom lies at a depth of 0.0 Å for Pd and 1.9 Å for La", "note": "The lattice lengths are the unstrained crystal's, and the bare levels the strained film's.", "bare_work_function_eV": 4.82}, "fit": "5 cells of LaPd₃(100) on 9 of TaN(100), with [02-1] along [011], in 86.7 Å² and 168 atoms; the film is strained by −0.5% and −0.5% in the plane and +0.6% along its normal", "values": {"work_of_separation_J_per_m2": 2.46, "shortest_distance_across_A": 2.29, "contact_potential_eV": 1.67}, "standard_errors": {}, "definitions": {"work_of_separation_J_per_m2": "The energy to part the interface into two relaxed slabs, with the film still strained.", "shortest_distance_across_A": "The shortest distance between an atom of the substrate and one of the film.", "contact_potential_eV": "The film's work function less the substrate's, on the bare faces that join."}, "search": ["the learned potential PET-MAD, with D3's dispersion, relaxed 32 placings of 2 pairs of endings, and has a work of separation of 2.35 J/m² for this one", "TaN ends, before relaxing and in one cell of its face, in TaN, TaN at 2.2 Å", "LaPd₃ ends, before relaxing and in one cell of its face, in Pd₂, LaPd at 2.1 Å"], "other_endings": ["in the same DFT with LaPd₃ ending in LaPd, Pd₂ at 2.1 Å, which ranks 0.77 J/m² behind: contact potential −0.06 eV and work of separation 1.70 J/m², with a bare work function of 3.08 eV for LaPd₃ and La–N nearest across (its joined cell's furthest atom, of N, moved 0.45 Å)"], "bonding": "shortest distance across 2.29 Å (Pd–N, the film's atom first); contacts within 1.17 times their covalent radii and 0.7 Å of both atoms' shortest: Pd–N 3.5 per nm² at 2.29–2.41 Å, Pd–Ta 23.1 per nm² at 2.55–3.19 Å", "structure": {"cell_A": [[9.309, 0.0, 0.0], [0.0, 9.309, 0.0], [0.0, 0.0, 38.4]], "symbols": "Ta N Ta N Ta N Ta N Ta N Ta N Ta N Ta N Ta N Ta N Ta N Ta N Ta N Ta N Ta N Ta N Ta N Ta N Ta N Ta N Ta N Ta N Ta N Ta N Ta N Ta N Ta N Ta N Ta N Ta N Ta N Ta N Ta N Ta N Ta N Ta N Ta N Ta N Ta N Ta N Ta N Ta N Ta N Ta N Ta N Ta N Ta N Ta N Ta N Ta N Ta N Ta N Ta N Ta N La Pd Pd Pd La Pd Pd Pd La Pd Pd Pd La Pd Pd Pd La Pd Pd Pd La Pd Pd Pd La Pd Pd Pd La Pd Pd Pd La Pd Pd Pd La Pd Pd Pd La Pd Pd Pd La Pd Pd Pd La Pd Pd Pd La Pd Pd Pd La Pd Pd Pd", "substrate_atoms": 108, "positions_from_the_learned_potential_A": [[1.27, 1.45, 7.41], [9.03, 9.21, 7.05], [9.07, 9.23, 9.34], [1.31, 1.48, 9.59], [1.26, 1.46, 11.8], [9.01, 9.22, 11.59], [9.05, 0.1, 13.91], [1.51, 1.48, 13.88], [1.18, 1.48, 16.0], [9.08, 9.13, 16.24], [9.06, 9.12, 18.53], [1.25, 1.48, 18.13], [1.27, 4.55, 7.41], [9.03, 3.0, 7.05], [9.07, 3.02, 9.34], [1.31, 4.58, 9.59], [1.26, 4.57, 11.8], [9.01, 3.01, 11.59], [9.19, 3.02, 13.91], [1.52, 4.58, 13.87], [1.17, 4.56, 15.97], [8.96, 3.03, 16.22], [9.1, 2.99, 18.43], [1.27, 4.58, 18.09], [1.27, 7.65, 7.41], [9.03, 6.11, 7.05], [9.07, 6.13, 9.34], [1.31, 7.68, 9.59], [1.26, 7.67, 11.8], [9.01, 6.11, 11.59], [9.07, 5.96, 13.91], [1.11, 7.7, 13.89], [1.43, 7.69, 16.01], [9.09, 6.23, 16.21], [9.03, 6.08, 18.43], [1.35, 7.69, 18.15], [4.38, 1.45, 7.41], [2.83, 9.21, 7.05], [2.87, 9.23, 9.34], [4.42, 1.48, 9.59], [4.36, 1.46, 11.8], [2.8, 9.22, 11.59], [2.87, 9.07, 13.89], [4.44, 1.27, 13.9], [4.43, 1.6, 16.02], [2.85, 0.06, 16.21], [2.83, 0.03, 18.51], [4.42, 1.51, 18.14], [4.38, 4.55, 7.41], [2.83, 3.0, 7.05], [2.87, 3.02, 9.34], [4.42, 4.58, 9.59], [4.36, 4.57, 11.8], [2.8, 3.01, 11.59], [3.05, 3.03, 13.89], [4.42, 4.81, 13.89], [4.44, 4.45, 16.01], [2.76, 3.03, 16.17], [2.88, 3.09, 18.4], [4.42, 4.53, 18.13], [4.38, 7.65, 7.41], [2.83, 6.11, 7.05], [2.87, 6.13, 9.34], [4.42, 7.68, 9.59], [4.36, 7.67, 11.8], [2.8, 6.11, 11.59], [2.86, 6.31, 13.89], [4.6, 7.69, 13.9], [4.27, 7.7, 16.03], [2.86, 5.99, 16.15], [2.8, 6.16, 18.36], [4.38, 7.71, 18.15], [7.48, 1.45, 7.41], [5.93, 9.21, 7.05], [5.97, 9.23, 9.34], [7.52, 1.48, 9.59], [7.47, 1.46, 11.8], [5.91, 9.22, 11.59], [6.16, 9.2, 13.9], [7.46, 1.68, 13.88], [7.54, 1.37, 16.0], [5.87, 9.23, 16.22], [5.93, 9.24, 18.55], [7.51, 1.43, 18.13], [7.48, 4.55, 7.41], [5.93, 3.0, 7.05], [5.97, 3.02, 9.34], [7.52, 4.58, 9.59], [7.47, 4.57, 11.8], [5.91, 3.01, 11.59], [5.79, 3.04, 13.9], [7.48, 4.39, 13.88], [7.51, 4.68, 16.0], [6.08, 3.02, 16.22], [6.07, 3.05, 18.53], [7.5, 4.64, 18.13], [7.48, 7.65, 7.41], [5.93, 6.11, 7.05], [5.97, 6.13, 9.34], [7.52, 7.68, 9.59], [7.47, 7.67, 11.8], [5.91, 6.11, 11.59], [6.15, 6.16, 13.9], [7.74, 7.68, 13.88], [7.44, 7.68, 16.01], [5.86, 6.15, 16.21], [5.84, 6.14, 18.5], [7.47, 7.68, 18.13], [7.78, 5.58, 31.35], [6.85, 2.79, 30.96], [8.71, 3.72, 29.13], [5.92, 4.65, 29.13], [7.77, 5.58, 26.99], [6.84, 2.79, 27.0], [8.69, 3.72, 24.9], [5.91, 4.65, 24.91], [7.77, 5.63, 22.84], [6.82, 2.78, 22.82], [8.66, 3.8, 20.79], [5.91, 4.64, 20.74], [0.33, 1.86, 31.35], [8.71, 8.37, 30.96], [1.26, 9.31, 29.13], [7.78, 0.93, 29.13], [0.33, 1.86, 26.99], [8.71, 8.38, 27.0], [1.26, 0.0, 24.91], [7.76, 0.92, 24.9], [0.27, 1.85, 22.83], [8.71, 8.4, 22.81], [1.3, 9.3, 20.75], [7.73, 1.07, 20.55], [4.06, 3.72, 31.35], [3.13, 0.93, 30.96], [4.99, 1.86, 29.13], [2.19, 2.79, 29.13], [4.05, 3.72, 26.99], [3.12, 0.93, 27.0], [4.99, 1.84, 24.9], [2.19, 2.78, 24.9], [4.06, 3.67, 22.84], [3.12, 0.91, 22.83], [4.83, 1.78, 20.57], [2.12, 2.77, 20.78], [5.92, 9.31, 31.35], [4.99, 6.51, 30.96], [6.85, 7.45, 29.13], [4.06, 8.37, 29.13], [5.91, 9.31, 26.99], [4.98, 6.51, 27.0], [6.84, 7.46, 24.9], [4.07, 8.38, 24.9], [5.92, 9.3, 22.72], [5.0, 6.5, 22.82], [7.01, 7.49, 20.56], [4.13, 8.21, 20.59], [2.19, 7.45, 31.35], [1.26, 4.65, 30.96], [3.13, 5.59, 29.13], [0.33, 6.51, 29.13], [2.19, 7.44, 26.99], [1.26, 4.65, 27.0], [3.13, 5.58, 24.9], [0.33, 6.53, 24.9], [2.24, 7.46, 22.85], [1.25, 4.65, 22.87], [3.13, 5.51, 20.78], [0.41, 6.55, 20.8]], "relaxed_positions_A": [[1.27, 1.45, 7.41], [9.03, 9.21, 7.05], [9.07, 9.23, 9.34], [1.31, 1.48, 9.59], [1.26, 1.46, 11.8], [9.01, 9.22, 11.59], [9.04, 0.0, 13.94], [1.4, 1.56, 13.88], [1.31, 1.36, 16.0], [9.12, 9.18, 16.24], [9.07, 9.15, 18.69], [1.33, 1.43, 18.13], [1.27, 4.55, 7.41], [9.03, 3.0, 7.05], [9.07, 3.02, 9.34], [1.31, 4.58, 9.59], [1.26, 4.57, 11.8], [9.01, 3.01, 11.59], [9.16, 3.19, 13.81], [1.6, 4.6, 13.93], [1.28, 4.58, 16.07], [9.12, 2.93, 16.06], [9.22, 3.06, 18.28], [1.51, 4.62, 18.22], [1.27, 7.65, 7.41], [9.03, 6.11, 7.05], [9.07, 6.13, 9.34], [1.31, 7.68, 9.59], [1.26, 7.67, 11.8], [9.01, 6.11, 11.59], [9.12, 5.92, 13.87], [1.14, 7.63, 13.86], [1.46, 7.73, 15.98], [9.13, 6.27, 16.07], [9.22, 5.93, 18.28], [1.38, 7.74, 18.12], [4.38, 1.45, 7.41], [2.83, 9.21, 7.05], [2.87, 9.23, 9.34], [4.42, 1.48, 9.59], [4.36, 1.46, 11.8], [2.8, 9.22, 11.59], [2.84, 9.13, 13.9], [4.47, 1.26, 13.92], [4.51, 1.68, 16.04], [3.01, 0.02, 16.15], [2.88, -0.07, 18.35], [4.53, 1.57, 18.23], [4.38, 4.55, 7.41], [2.83, 3.0, 7.05], [2.87, 3.02, 9.34], [4.42, 4.58, 9.59], [4.36, 4.57, 11.8], [2.8, 3.01, 11.59], [3.09, 3.03, 13.78], [4.48, 4.77, 13.97], [4.47, 4.53, 16.15], [2.79, 3.0, 16.0], [3.08, 3.18, 18.19], [4.58, 4.6, 18.34], [4.38, 7.65, 7.41], [2.83, 6.11, 7.05], [2.87, 6.13, 9.34], [4.42, 7.68, 9.59], [4.36, 7.67, 11.8], [2.8, 6.11, 11.59], [2.95, 6.31, 13.83], [4.57, 7.79, 14.09], [4.46, 7.7, 16.29], [2.9, 6.09, 16.06], [3.01, 6.29, 18.31], [4.44, 7.8, 18.62], [7.48, 1.45, 7.41], [5.93, 9.21, 7.05], [5.97, 9.23, 9.34], [7.52, 1.48, 9.59], [7.47, 1.46, 11.8], [5.91, 9.22, 11.59], [6.18, 9.21, 13.82], [7.55, 1.7, 13.89], [7.58, 1.39, 16.01], [5.93, 9.3, 16.1], [5.93, 9.27, 18.29], [7.63, 1.46, 18.14], [7.48, 4.55, 7.41], [5.93, 3.0, 7.05], [5.97, 3.02, 9.34], [7.52, 4.58, 9.59], [7.47, 4.57, 11.8], [5.91, 3.01, 11.59], [5.83, 3.03, 13.96], [7.38, 4.53, 13.94], [7.69, 4.58, 16.06], [6.15, 3.07, 16.24], [6.27, 3.1, 18.74], [7.55, 4.67, 18.16], [7.48, 7.65, 7.41], [5.93, 6.11, 7.05], [5.97, 6.13, 9.34], [7.52, 7.68, 9.59], [7.47, 7.67, 11.8], [5.91, 6.11, 11.59], [6.04, 6.25, 13.78], [7.75, 7.58, 13.95], [7.52, 7.79, 16.07], [6.07, 6.12, 16.06], [5.89, 6.28, 18.31], [7.64, 7.67, 18.18], [7.6, 5.83, 31.34], [6.67, 3.03, 30.95], [8.53, 3.97, 29.12], [5.74, 4.89, 29.12], [7.59, 5.83, 26.98], [6.66, 3.03, 26.99], [8.5, 3.97, 24.88], [5.74, 4.88, 24.89], [7.58, 5.86, 22.77], [6.64, 3.04, 22.73], [8.44, 3.98, 20.63], [5.69, 4.95, 20.71], [0.15, 2.1, 31.34], [8.53, 8.62, 30.95], [1.08, 9.55, 29.12], [7.6, 1.17, 29.12], [0.15, 2.1, 26.98], [8.53, 8.62, 26.99], [1.07, 0.26, 24.9], [7.59, 1.18, 24.88], [0.12, 2.14, 22.78], [8.55, 8.65, 22.78], [1.25, 9.56, 20.73], [7.6, 1.25, 20.54], [3.88, 3.97, 31.34], [2.95, 1.17, 30.95], [4.81, 2.11, 29.12], [2.01, 3.03, 29.12], [3.87, 3.96, 26.98], [2.94, 1.17, 26.99], [4.82, 2.09, 24.89], [2.0, 3.03, 24.9], [3.86, 3.92, 22.81], [2.95, 1.15, 22.82], [4.68, 2.03, 20.59], [1.94, 3.03, 20.69], [5.74, 9.55, 31.34], [4.81, 6.76, 30.95], [6.67, 7.69, 29.12], [3.88, 8.62, 29.12], [5.73, 9.55, 26.98], [4.8, 6.76, 26.99], [6.67, 7.7, 24.89], [3.89, 8.62, 24.9], [5.77, 9.53, 22.75], [4.81, 6.74, 22.83], [6.87, 7.77, 20.55], [3.91, 8.5, 20.74], [2.01, 7.69, 31.34], [1.08, 4.89, 30.95], [2.95, 5.83, 29.12], [0.15, 6.76, 29.12], [2.01, 7.69, 26.98], [1.08, 4.9, 26.99], [2.94, 5.81, 24.91], [0.13, 6.76, 24.9], [2.02, 7.68, 22.87], [1.03, 4.9, 22.8], [2.87, 5.79, 20.83], [0.21, 6.85, 20.69]], "largest_force_eV_per_A": 0.066}, "run_times": ["structure search with the learned potential PET-MAD and D3 (168 atoms): 362 s on 16 vCPUs (AMD EPYC).", "r²SCAN+rVV10 relaxation of a slab in our DFT code, 7 runs (60 to 168 atoms): 37 to 1,882 s each on 16 vCPUs (AMD EPYC).", "r²SCAN+rVV10 single point of a slab in our DFT code, 5 runs (60 to 168 atoms): 49 to 673 s each on 16 vCPUs (AMD EPYC)."]}